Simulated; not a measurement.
{"step": "NH3* + O* → NH2* + OH*", "face": "NiSi(111)", "about": "Part of a network of reactions for the thermal atomic layer deposition of NiSi on itself. The slab was cut from the crystal at rev-vdW-DF2's lattice (a = 5.156, b = 3.364, c = 5.600 Å), and is 8.2 Å thick, with its lowest 57% of atoms held and Ni and Si outermost. In rev-vdW-DF2 it had the lowest surface energy, by only 1 to 3%, of 39 endings of 9 low-index faces that aren't polar, each in its smallest cell, at chemical potentials midway between those of the film's equilibria with its two neighbouring solids. In rev-vdW-DF2's tests of this slab with Cl, CO and an adatom, a finer k-mesh than the energies' moved an energy of adsorption by up to 0.01 eV (0.8%), a wider cell (where the site was the same) by 0.009 eV (0.7%), and more held layers by 0.03 eV (2.3%), where the percentages are of those energies' mean size.", "method": "Plane-wave PAW DFT in our DFT code. rev-vdW-DF2 made the structures and vibrations, from starts that learned potentials proposed, and r²SCAN+rVV10, optB88-vdW and RPBE are single points on those structures. optB88-vdW is close kin to rev-vdW-DF2, so their agreement shows little, and RPBE has no dispersion, so it binds large fragments too weakly. A star marks what is adsorbed. Each fragment is alone in its cell on a clean face, where a film that grows is crowded and rough. Energies are electronic, with no zero-point energy unless they say so. The slab is Ni42Si48, with its lowest 51 atoms held, in a cell of 1.16 nm² by 22.5 Å, with a dipole correction. Its k-mesh is 2×2 shifted for structures and 3×3 shifted for energies, which are extrapolated from a Gaussian smearing of 0.2 eV. Each energy had a search for lower electronic states. rev-vdW-DF2's also tested for a magnet, and the other methods have spin only where it found one. Wavenumbers are with the slab held still, so by the reduced mass the stretch of a bond to one of its atoms is too low, by up to about half where that atom is much the lighter. Reactants and products are each at their lowest found, and apart, from runs that aren't among those timed here. Atoms count as bonded within 1.22 times the sum of their covalent radii plus 0.1 Å, and hollows of different stacking aren't told apart.", "search": "The learned potential PET-MAD began 18 scans and 40 guesses with the bonds half made, and refined the lowest, which it also tried at 24 other places. Another learned potential climbed from 32 copies of the lowest tops. DFT tried 1 of the lowest paths, and a lower one may exist. Moves between sites and conformers are taken to be faster than the step. One calculator jumped between all these structures, which is the likely cause of any warning on its trajectory's energy.", "known_errors": ["Against 15 barriers of small molecules on Ru, Rh, Ir and NiAl, derived from measurements (three are those of functionals that match molecular beams, one of them RPBE), the mean absolute error was 0.41 eV (46% of the mean size) in rev-vdW-DF2, 0.50 (55%) in r²SCAN+rVV10, 0.35 (39%) in optB88-vdW and 0.16 (18%) in RPBE. On average rev-vdW-DF2 put the 7 from the gas 0.56 eV (77%) too low, the 5 splittings on the surface 0.29 eV (31%) too low and the 3 recombinations 0.28 eV (22%) too high. In rev-vdW-DF2, 29 differences between them of over 0.2 eV (0.87 on average) were 58% off, and 86% had the right sign. So rev-vdW-DF2 missed our pass mark (0.2 eV and 25%, with differences under 50% off and 85% right in sign). RPBE met it. Trends between faces are barely tested. No measured case had a halogen, a precursor or a large ligand, or was on Mo or a silicide.", "A random 162 steps were searched again on PET-MAD alone, about three times as hard and from another seed. In rev-vdW-DF2 its top was over 0.1 eV lower (about 14% of a typical barrier) in 24, and that much higher in 11. Only 10 of the lower ones were converged saddles that lead to the products, and those were at most 0.5 eV lower.", "As a test of the program alone, VASP made r²SCAN+rVV10 single points on the same structures for 1099 steps of smaller fragments without spin. Its barriers differed from our DFT code's by a mean 0.004 eV (0.6% of their mean size), and by at most 0.03."], "outcome": "The top is a saddle that was converged on DFT's forces, with a negative curvature along its mode. DFT relaxations from its two sides gave the structures before and after it. Those could stop at 0.05 eV/Å, so either may be a shelf and no true minimum.", "top_above_the_reactants_eV": {"rev-vdW-DF2": 0.62, "r²SCAN+rVV10": 0.67, "optB88-vdW": 0.62, "RPBE": 0.63, "range": "0.05 eV, 8% of their mean size (0.05 eV without RPBE)"}, "reaction_energy_eV": {"rev-vdW-DF2": 0.03, "r²SCAN+rVV10": 0.03, "optB88-vdW": -0.01, "RPBE": -0.14, "range": "0.17 eV, of values near zero (0.04 eV without RPBE)", "signs": "too near zero to tell"}, "rates": {"about": "By transition-state theory, at kT/h over the highest in free energy of the top and the two sides, with no tunnelling, diffusion or count of equivalent paths. Where two fragments meet, a constant is per site, and is to be multiplied by both coverages. The adsorbate's atoms vibrate harmonically on a rigid slab, with imaginary modes and those under 50 cm⁻¹ raised to that, which understates the entropy of what is loosely bound.", "°C": [200, 300, 400], "forward": {"rev-vdW-DF2_zero_point_change_to_the_top_eV": -0.13, "rev-vdW-DF2_prefactor_over_the_top_at_300_°C_per_s": "1.1e+12", "log10_rate_constant_per_s": {"rev-vdW-DF2": [6.8, 7.7, 8.4], "r²SCAN+rVV10": [6.3, 7.3, 8.0], "optB88-vdW": [6.9, 7.8, 8.4], "RPBE": [6.7, 7.7, 8.3], "range": [0.6, 0.5, 0.4], "range_without_RPBE": [0.6, 0.5, 0.4]}}, "backward": {"rev-vdW-DF2_zero_point_change_to_the_top_eV": -0.03, "rev-vdW-DF2_prefactor_over_the_top_at_300_°C_per_s": "1.2e+11", "log10_rate_constant_per_s": {"rev-vdW-DF2": [5.2, 6.1, 6.8], "r²SCAN+rVV10": [4.7, 5.7, 6.4], "optB88-vdW": [4.8, 5.8, 6.5], "RPBE": [3.3, 4.6, 5.5], "range": [1.9, 1.5, 1.3], "range_without_RPBE": [0.5, 0.4, 0.4]}}}, "in_rev-vdW-DF2": {"apart": {"NH3*": "N to 1 Si", "O*": "O to 2 Si", "NH2*": "N to 1 Si", "OH*": "O to 1 Si"}, "along_the_path": {"before": {"eV_against_the_top_on_the_structures_mesh": -0.06, "parting_N1–H3_Å": 1.09, "forming_H3–O5_Å": 1.58, "bonded": "N to 1 Si; O to 1 Ni and 1 Si"}, "top": {"eV_against_the_top_on_the_structures_mesh": 0.0, "parting_N1–H3_Å": 1.28, "forming_H3–O5_Å": 1.25, "bonded": "N to 1 Si; O to 1 Ni and 1 Si"}, "after": {"eV_against_the_top_on_the_structures_mesh": -0.1, "parting_N1–H3_Å": 1.73, "forming_H3–O5_Å": 1.02, "bonded": "N to 1 Si; O to 1 Ni and 1 Si"}}, "at_the_top": {"bonds_to_the_slab_Å": {"N1–Si(s)": [1.86], "O5–Si(s)": [1.66], "O5–Ni(s)": [2.09]}, "own_bonds_Å": {"N1–H2": 1.03, "N1–H3": 1.28, "N1–H4": 1.03, "H3–O5": 1.25}, "bader_charge_e": -1.47, "bader_charges_e": {"N1": -1.38, "H2": 0.38, "H3": 0.55, "H4": 0.38, "O5": -1.41}, "work_function_eV": {"clean": 4.92, "with_it": 4.38}, "d_band_centre_of_the_bonded_atoms_when_clean_eV": -2.02, "largest_move_of_a_slab_atom_Å": 0.31, "wavenumbers_cm-1": "883i 149 206 235 455 507 549 712 813 837 1371 1508 1536 3341 3426", "structure_Å": "N1 0.00 0.00 1.64; H2 0.25 0.90 2.06; H3 -1.25 -0.04 1.38; H4 0.23 -0.74 2.31; O5 -2.41 -0.26 0.98; Si(s) 0.78 -0.23 -0.03; Si(s) -2.44 -1.45 -0.18; Ni(s) -3.85 0.72 -0.18"}}, "run_times": ["a search for a fragment's poses with the learned potential PET-MAD (94 atoms): 98 s on 16 vCPUs (AMD EPYC).", "a search for a step's saddles with the learned potential PET-MAD (95 atoms): 1,072 s on 16 vCPUs (AMD EPYC).", "rev-vdW-DF2 search for a saddle and its ends in our DFT code, with the learned potential PET-MAD choosing the steps (95 atoms): 280 s on 16 vCPUs (AMD EPYC).", "rev-vdW-DF2 relaxation of a slab in our DFT code (90 atoms): 40 s on 16 vCPUs (AMD EPYC).", "rev-vdW-DF2 single point on a slab in our DFT code, with a search for lower electronic states, 3 runs (90 to 95 atoms): 17 to 277 s each on 16 vCPUs (AMD EPYC).", "r²SCAN+rVV10 single point on a slab in our DFT code, with a search for lower electronic states, 2 runs (90 to 95 atoms): 106 to 241 s each on 16 vCPUs (AMD EPYC).", "optB88-vdW single point on a slab in our DFT code, with a search for lower electronic states, 2 runs (90 to 95 atoms): 37 to 72 s each on 16 vCPUs (AMD EPYC).", "RPBE single point on a slab in our DFT code, with a search for lower electronic states, 2 runs (90 to 95 atoms): 27 to 45 s each on 16 vCPUs (AMD EPYC).", "searches for saddles and their ends with a learned potential, and not DFT (95 atoms): 12 s on one shared H100.", "rev-vdW-DF2 force constants of an adsorbate by finite differences in our DFT code (95 atoms): 471 s on 16 vCPUs (AMD EPYC)."]}